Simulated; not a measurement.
{"formula": "Ga4Se3S", "space_group": "P6_3mc", "property": "Seebeck coefficient against doping and temperature", "of": {"carriers": "electrons"}, "method": {"name": "Boltzmann equation at a constant relaxation time, on r²SCAN's bands with spin–orbit coupling and without rVV10", "program": "The DFT code and BoltzTraP2 26.3.1", "known_error": "In our only tests with gaps over 1 eV in r²SCAN, on three oxides and TiCoSb, whose gaps reach 2.2 eV, it fell short of all 14 measured coefficients, typically by a third. Our checks add no k-points between the lines that a note describes, so a value can occasionally be off by several times what they show, above all where many bands cross near an edge, as in a supercell."}, "notes": ["Each mass is that of one parabolic band with as many electrons and the same conductivity or Seebeck coefficient.", "The values without an axis are for grains of all orientations side by side.", "While one sign of carrier conducts, the coefficient depends on how the relaxation time changes with energy, and not on its length. The second set of values has scattering in proportion to the density of states, which in doped crystals missed measurements by more, nearly always falling short, and sometimes had the wrong sign.", "The highest power factor is sought among the dopings of 10¹⁷ to 10²¹ per cm³ that give the coefficient the carriers' own sign, and leave the Fermi level within 0.5 eV of the gap.", "Doping only moves the Fermi level in the static crystal's bands, which is crude at 10²¹ per cm³. Phonon drag and polarons are left out, and whether the crystal can be so doped or so heated isn't calculated.", "The remaining notes are on the crystal's structure and ground state.", "The gap in r²SCAN+rVV10 is typically 20 to 30% too narrow, by our tests."], "structure": {"cell": {"a": 3.712, "c": 31.907}, "sites": [["Ga", "2a", 0, 0, 0], ["Ga", "2a", 0, 0, 0.0763], ["Ga", "2b", "1/3", "2/3", 0.2467], ["Ga", "2b", "1/3", "2/3", 0.3228], ["Se", "2a", 0, 0, 0.2098], ["Se", "2a", 0, 0, 0.3597], ["Se", "2b", "1/3", "2/3", 0.9632], ["S", "2b", "1/3", "2/3", 0.108]], "relaxed_in": "r²SCAN+rVV10", "starting_structure": "a calculated one, made by putting other elements into a structure from the Materials Project or the Crystallography Open Database and relaxing it with the learned potential PET-OMat"}, "values": {"net_doping_per_cm3": [1e+18, 1e+19, 1e+20, 1e+21], "seebeck_coefficient_microvolt_per_K": {"300 K": [-516, -320, -144, -47], "600 K": [-619, -421, -232, -90], "900 K": [-681, -483, -290, -125]}, "seebeck_coefficient_with_scattering_by_density_of_states_microvolt_per_K": {"300 K": [-452, -260, -95, -28], "600 K": [-552, -355, -170, -50], "900 K": [-612, -414, -223, -72]}, "seebeck_coefficient_by_axis_microvolt_per_K": {"a": {"300 K": [-524, -328, -152, -50], "600 K": [-628, -431, -241, -93], "900 K": [-690, -492, -298, -129]}, "c": {"300 K": [null, null, null, null], "600 K": [null, null, null, null], "900 K": [null, null, null, null]}}, "conductivity_over_relaxation_time_1e18_per_ohm_m_s": {"300 K": [0.066, 0.66, 6.2, 50], "600 K": [0.059, 0.59, 5.7, 49], "900 K": [0.054, 0.54, 5.3, 48]}, "conductivity_over_relaxation_time_by_axis_1e18_per_ohm_m_s": {"a": {"300 K": [0.074, 0.74, 7.3, 67], "600 K": [0.071, 0.71, 7.0, 66], "900 K": [0.069, 0.68, 6.8, 64]}, "c": {"300 K": [null, null, null, null], "600 K": [null, null, null, null], "900 K": [null, null, null, null]}}, "undoped_seebeck_coefficient_microvolt_per_K": {"900 K": null}, "undoped_seebeck_coefficient_with_scattering_by_density_of_states_microvolt_per_K": {"900 K": null}, "undoped_seebeck_coefficient_by_axis_microvolt_per_K": {"a": {"900 K": -680}, "c": {"900 K": null}}, "undoped_conductivity_over_relaxation_time_1e18_per_ohm_m_s": {"900 K": 0.00066}, "undoped_conductivity_over_relaxation_time_by_axis_1e18_per_ohm_m_s": {"a": {"900 K": 0.00054}, "c": {"900 K": null}}, "undoped_carriers_of_each_sign_per_cm3": {"900 K": 6200000000000000.0}, "fermi_level_above_the_conduction_band_bottom_eV": {"300 K": [-0.09, -0.02, 0.06, 0.25], "600 K": [-0.24, -0.12, 0.02, 0.24], "900 K": [-0.41, -0.23, -0.04, 0.22]}, "conductivity_mass_in_electron_masses": {"300 K": [0.43, 0.43, 0.45, 0.56], "600 K": [0.48, 0.48, 0.49, 0.57], "900 K": [0.52, 0.52, 0.53, 0.59]}, "seebeck_mass_in_electron_masses": {"300 K": [1.2, 1.2, 1.2, 1.6], "600 K": [1.3, 1.3, 1.4, 1.6], "900 K": [1.4, 1.4, 1.4, 1.6]}, "highest_power_factor_over_relaxation_time_1e10_W_per_m_K2_s": {"300 K": 13, "600 K": 41, "900 K": 75}, "doping_at_that_power_factor_per_cm3": {"300 K": 2e+20, "600 K": 6e+20, "900 K": 9e+20}, "seebeck_coefficient_at_that_power_factor_microvolt_per_K": {"300 K": -119, "600 K": -114, "900 K": -132}, "gap_of_these_bands_eV": 1.55}, "ground_state": {"method": "r²SCAN+rVV10", "program": "dft", "energy_above_hull_meV_per_atom": 8, "magnetic_order": "none"}, "notes_on_the_results": {"notes": ["The bands have a gap of 1.55 eV, against a gap of 1.57 eV without spin–orbit coupling.", "The sums count the calculated bands' states within 1.2 eV of the band edges, with BoltzTraP2's limit on the Fermi function's argument (fd._FD_XMAX) set to 60. For the second set, our script finds the mean squared velocity at each energy in bins of 0.005 meV, on up to eight randomly shifted k-meshes.", "BoltzTraP2 interpolated the bands from 265 k-points that symmetry leaves distinct, and misses further points near the edges by about 1 meV. The crystal's lattice planes lie up to 31.9 Å apart, so each k-point near a band edge was put on a line of 16 across the zone, at right angles to those planes. As a check, the sums were repeated with lines of half as many, and with a Fourier series that is smoother from one line to the next, each time with other random shifts. That changes the given tables of Seebeck coefficients and conductivities by 5% or less, with a coefficient's size taken as at least 86 μV/K and at most 500. Any that it changes by over 5%, or doesn't give, is null, as is an axis's coefficient wherever its conductivity is. So is any mass or power factor that rests on one, or itself changes by over 10%, or whose best doping isn't settled.", "The undoped values hang on the gap, and the coefficient above all on the assumption that electrons and holes have the same relaxation time. At 900 K they hold only for a perfect crystal, since a real one's defects can outnumber so few carriers. At 300 and 600 K so few carriers cross the gap that they aren't given."]}, "run_times": {"this_property": ["r²SCAN single point, 2 runs (16 atoms): 29 s (36 k-points) and 29 s (200 k-points) on 4 vCPUs (AMD EPYC).", "r²SCAN single point with band energies, 3 runs (16 atoms, 36 k-points): from 14 s (bands at 10 k-points) to 38 s (bands at 42 k-points) on 4 vCPUs, summing to 86 s.", "r²SCAN+SOC single point with band energies (16 atoms, 36 k-points, bands at 28 k-points): 2.1 min on 4 vCPUs (Intel Xeon 6975P-C).", "r²SCAN+SOC single point with band energies (16 atoms, 36 k-points, bands at 63 k-points): 5 s on one H100 GPU.", "r²SCAN+SOC single point with band energies (16 atoms, 36 k-points, bands at 30 k-points): 24 s on 16 vCPUs (AMD EPYC).", "r²SCAN+SOC single point with band energies (16 atoms, 36 k-points, bands at 182 k-points): 10 min on 16 vCPUs (Intel Xeon).", "BoltzTraP2, band interpolation and Boltzmann transport, 3 runs (16 atoms, 36 bands): from 31 s (149 irreducible k-points) to 2.2 min (265 irreducible k-points) on 4 vCPUs (AMD EPYC), summing to 4.5 min.", "Together these used 3.4 vCPU-hours and 5 s of an H100."]}}